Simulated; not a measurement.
{"formula": "La2Sc", "space_group": "P-62m", "property": "relaxed structure and formation energy", "method": {"name": "r²SCAN", "program": "dft", "known_error": "On alloys and other crystals with few anions or none in our tests, it missed measured formation enthalpies by 0.05 eV per atom and volumes by 1.5% on average. Its competing phases and elements may have used any of our builds. Put on one zero, their energies agreed within 0.13 meV per atom in nine of ten, but about one magnetic run in fifty ended in another state."}, "notes": ["The hull is built from a list of measured and predicted phases of these elements, in the same method. Most of those were relaxed by a learned potential and then loosely by DFT, which in a few left the potential's cell as it was.", "In our tests the cohesive energies of 22 transition metals missed by 0.4 eV per atom on average, and a compound carries its elements' errors in proportion.", "The states at the Fermi level are averaged over about 0.1 eV.", "A label such as La1 counts that element's sites, in the structure's order.", "The formation energy is relative to double hcp La and hcp Sc (ferromagnetic in r²SCAN, unlike the real metal; the moments lower that metal by about 40 meV per Sc atom).", "Our list of phases has no other structure of this formula, so none was compared."], "caution": "Some of these results are doubtful; see the notes after them.", "values": {"formation_energy_eV_per_atom": 0.072, "energy_above_hull_meV_per_atom": 72, "cohesive_energy_eV_per_atom": 3.89, "band_gap_eV": 0.0, "states_at_fermi_level_per_eV_per_atom": 1.47, "unenhanced_sommerfeld_coefficient_mJ_per_K2_per_mol_of_atoms": 3.47, "density_g_per_cm3": 5.41, "volume_Å3_per_atom": 33.01, "magnetic_order": "antiferromagnetic", "kind_of_order_is_decided_in_this_method": true, "net_moment_μB_per_formula_unit": 0.0, "dimensions_of_bonding": 3, "is_polar": false, "nearest_neighbours_Å": {"La–Sc": 3.42}, "neighbours": {"La1": "5 Sc (1 at 3.51 and 4 at 3.63 Å) and 8 La (2 at 3.56, 4 at 3.73 and 2 at 3.76 Å)", "La2": "4 Sc (2 at 3.42 and 2 at 3.49 Å) and 8 La (2 at 3.56, 4 at 3.73 and 2 at 3.76 Å) [anticuboctahedron]", "Sc1": "9 La (6 at 3.49 and 3 at 3.51 Å) and 2 Sc at 3.56 Å", "Sc2": "9 La (3 at 3.42 and 6 at 3.63 Å) and 2 Sc at 3.56 Å"}, "lowest_mixture_of_other_formulas": [{"formula": "La", "share_of_atoms": 0.667}, {"formula": "Sc", "share_of_atoms": 0.333}], "energy_above_that_mixture_meV_per_atom": 72}, "structure": {"cell": {"a": 9.82, "c": 3.557}, "sites": [["La", "3f", 0.357, 0, 0], ["La", "3g", 0.6945, 0, 0.5], ["Sc", "1a", 0, 0, 0], ["Sc", "2d", "1/3", "2/3", 0.5]], "relaxed_in": "r²SCAN", "before_relaxation": {"source": "a calculated one from the Alexandria database", "space_group": "P-62m", "cell": {"a": 9.72, "c": 3.573}, "sites": [["La", "3f", 0.3589, 0, 0], ["La", "3g", 0.6947, 0, 0.5], ["Sc", "1a", 0, 0, 0], ["Sc", "2d", "1/3", "2/3", 0.5]]}}, "notes_on_the_results": {"notes": ["DFT reaches this structure both by itself and after a learned potential has taken the relaxation's first steps. No distortion of lower symmetry was looked for, except any that an order of spins or orbitals brings, so the crystal may be unstable against one.", "DFT often gives a metal weak moments that the real one lacks, so this one's may not be real.", "In its magnetic order, a distortion shifts atoms by up to 0.03 Å, which is averaged out in the structure that is given."]}, "run_times": {"relaxation_and_ground_state": ["The learned potential PET-MAD, first guess at the structure, which DFT may not use (9 atoms): 10 s on 4 vCPUs (AMD EPYC).", "r²SCAN single point, 6 runs (9 atoms): from 32 s (160 k-points, light settings) to 7.5 min (350 k-points, spin-polarised) on 4 vCPUs (Intel Xeon), summing to 16 min.", "r²SCAN single point, 9 runs (spin-polarised): from 81 s (18 atoms, 80 k-points, light settings) to 36 min (36 atoms, 240 k-points) on 16 vCPUs (Intel Xeon), summing to 72 min.", "r²SCAN relaxation, 2 runs (spin-polarised): 80 s (9 atoms, 160 k-points, 5 steps) and 51 min (36 atoms, 36 k-points, 10 steps) on 16 vCPUs (Intel Xeon).", "r²SCAN relaxation (9 atoms, 72 k-points, 3 steps): 35 s on 4 vCPUs (Intel Xeon).", "r²SCAN single point with band energies (18 atoms, 192 k-points, bands at 108 k-points, spin-polarised): 10 min on 16 vCPUs (Intel Xeon).", "Together these used 37 vCPU-hours."]}}